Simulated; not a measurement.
{"formula": "CaCo2Ga3", "space_group": "P6/mmm", "property": "magnetic moments under pressure", "method": {"name": "r²SCAN, from cells of slightly less and more volume with the shape and atoms relaxed, at 0 K", "program": "dft", "known_error": "In our tests of r²SCAN on three strongly magnetic metals, the net moment's fall with pressure was within 12% of the measured one in two of them, but three times too small in YFe₂, and in 29 crystals whose d ln m/d ln V was 1 or more, another meta-GGA found no magnetic order in half, and typically differed by a factor of two in the rest."}, "notes": ["The remaining notes are on the crystal's structure and ground state.", "r²SCAN puts the magnetic metals Cr, Fe and Co too low in energy beside many of their compounds, so one that has been made can seem unstable, most of all where that element is among its competing phases.", "r²SCAN can give a metal moments that are too large, or that the real one lacks, and can choose the wrong order."], "structure": {"cell": {"a": 5.341, "c": 3.871}, "sites": [["Ca", "1a", 0, 0, 0], ["Co", "2c", "1/3", "2/3", 0], ["Ga", "3g", 0.5, 0, 0.5]], "relaxed_in": "r²SCAN", "starting_structure": "a calculated one from the Alexandria database"}, "values": {"log_moment_slope_with_log_volume": 1.5, "hydrostatic_bulk_modulus_GPa": 98.1}, "ground_state": {"method": "r²SCAN", "program": "dft", "energy_above_hull_meV_per_atom": 107, "magnetic_order": "antiferromagnetic"}, "notes_on_the_results": {"notes": ["With 2% less and more volume (steps of 0.02 in ln V), and the shape and atoms relaxed, in the same magnetic order, the pressure changes by +2.05 and −1.87 GPa, which is a bulk modulus of 98.1 GPa. Each 1% of volume changes a by 0.39% and c by 0.22%.", "The integral of the spin density's size, which is 0.58 μB per atom, changes by −3.04% when squeezed and by +2.97% when stretched, so d ln m/d ln V is 1.50.", "The remaining notes are on the crystal's structure and ground state.", "Another structure of this formula, one from the Materials Project in space group Cmcm, lies 82 meV per atom below the crystal."]}, "run_times": {"this_property": ["r²SCAN relaxation in a fixed cell, 7 runs (12 atoms, 567 k-points, spin-polarised, 1 step): 8 to 21 s each on 16 vCPUs, summing to 89 s."]}}